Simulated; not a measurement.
{"molecule": "IrFCl3", "what": "How trichlorofluoroiridium ionises, takes up an electron and breaks into ions, in the gas", "formula": "Cl3FIr", "about": "Each species is calculated as one molecule in vacuum, in its lowest form found. Molecules are chosen to fill series, and some have never been made.", "series": ["The ions of MFCl3, in the gas", "The ions of IrCl3X, in the gas", "The ions of IrF₄₋ₙClₙ, in the gas", "The ions of IrFClₙ, in the gas", "Ions by the loss of F from MFCl3, in the gas", "Ions by the loss of X from IrCl3X, in the gas", "Ions by the loss of F from IrF₄₋ₙClₙ, in the gas", "Ions by the loss of F from IrFClₙ, in the gas", "Ions by the loss of Cl from MFCl3, in the gas", "Ions by the loss of Cl from IrCl3X, in the gas", "Ions by the loss of Cl from IrF₄₋ₙClₙ, in the gas", "Ions by the loss of Cl from IrFClₙ, in the gas"], "method": {"program": "PySCF 2.15.1, with density fitting. Our own code converges most of its orbitals, by direct minimisation, moves the atoms, and does some of its sums in a faster order.", "structures": "Relaxed in ωB97X-D3(BJ) and def2-TZVP (def2-SVP on C and H past 12 atoms), with core potentials beyond Kr, and with diffuse s and p functions for an anion. Differences of its forces gave the harmonic vibrations. Hirshfeld's charges and spins rest on spherical, spin-restricted Hartree–Fock atoms in their ground configurations, with fractional fillings.", "search": "A neutral's shapes, conformers and spins were searched with the learned potential OrbMol-v2, and then with DFT. Each ion was relaxed in its likely spins, first in def2-SVP, from the neutral's structure, from forms that the potential proposed and, with up to 8 atoms, from stretched and bent ones. It's the lowest form that any start reached, even if its bonds changed. Other isomers weren't searched for, and may lie lower.", "energies": "Differences of single points on those structures, with all electrons and scalar relativity (X2C), in x2c-TZVPPall with diffuse s, p and d functions (on H, x2c-TZVPall with a diffuse s). Each electronic state is the lowest found in ωB97X-D3(BJ), and the other methods start from it. Open shells are unrestricted, and so is a singlet where that was found to lower it. The main method is ωB97M-V, whose VV10 term is added after convergence, and B2GP-PLYP is a double hybrid. Each species has the spin that is lowest in ωB97M-V, unless all three other functionals put another lower. PBE0, and r²SCAN more so, tend to spread a hole or an extra electron too widely, which makes such ions too stable. An anion counts only if it holds its electron, in ωB97M-V and at its own structure, since the energy of one that doesn't depends on the basis.", "CCSD(T)": "On BHandHLYP's determinant of the same state, in x2c-QZVPPall with diffuse s to f functions (on H, x2c-TZVPPall with diffuse s and p). The empty orbitals are cut to the natural ones with fillings over about 10⁻⁴, and MP2 adds the rest. The valence is correlated, with the outer core of groups 1 to 12 and the filled d shell of groups 13 and 14. It isn't extrapolated to a complete basis.", "shared_terms": "Every method's value includes the same spin–orbit shift, from two-component X2C with Boettger's screening, in a split-valence basis, with 30% exact and 70% non-collinear Slater exchange, whose spin part is scaled where a transition metal's spin would otherwise change. In tests that scaling itself lowered a state by up to 0.14 eV (2% of an ionisation energy), and which states had it isn't recorded. The shift can also miss much of a degenerate level's lowering, which matters most in small radicals of heavy metals. Adiabatic values and thresholds are for 0 K, with the same unscaled zero-point energies. Vertical ones have none. An affinity is positive where the anion lies below the neutral.", "neutrals_whose_search_was_refined_in_PBE0-D3(BJ)_in_dft": ["IrCl3"]}, "checks_against_measurements": ["On 24 measured vertical ionisation energies of transition metals' compounds (d⁰ and d¹⁰ halides and oxides, metallocenes and two carbonyls), ωB97M-V is off by a mean of 0.22 eV (2.3%), which passes the limit of 5% that was set beforehand, as do its trends. It had no case like this one, so this counts as unchecked.", "On 23 measured adiabatic ionisation energies of transition metals' compounds (small oxides, carbonyls, Cp compounds and three monofluorides), ωB97M-V is off by a mean of 0.22 eV (2.9%), which passes the limit of 5% that was set beforehand, as do its trends. It had no case like this one, so this counts as unchecked.", "On 36 measured adiabatic electron affinities of transition metals' compounds (mostly oxides and carbonyls, with only two halides), ωB97M-V is off by a mean of 0.20 eV (9.8%), which passes the limit of 12% that was set beforehand, as do its trends. It had no case like this one, so this counts as unchecked.", "On 14 measured vertical detachment energies (two thirds of them of metal halides' closed-shell anions), ωB97M-V is off by a mean of 0.13 eV (2.7%), but that is too few to judge. It gave no value for 1 more. Its mean signed error is -2.0%, and its largest is 0.22 eV. Its differences between related molecules are 17% off, and 5 of the 5 that are clearly not zero have the right sign. The other methods' mean errors are PBE0-D3(BJ) 11.1% on 14, r²SCAN-D4 15.0% on 14, B2GP-PLYP-D3(BJ) 5.4% on 14, CCSD(T) 1.2% on 14.", "On 16 measured thresholds of dissociative ionisation (of halomethanes, three hydrides and three carbonyls), ωB97M-V is off by a mean of 0.25 eV (2.1%), which passes the limit of 3% that was set beforehand, as do its trends. It had no case like this one, so this counts as unchecked.", "Vertical affinities and the other thresholds have no check of their own."], "check_of_the_search": "120 of these molecules, of up to 25 atoms, were drawn at random and calculated again from other starts, with twice the search. Of 63 main-group ones, 59 kept their ionisation energies and adiabatic affinity within 0.05 eV (about 0.5% of an ionisation energy), and in 1 a value changed by over 0.2 eV or only one search found the ion. Of 57 with a transition metal, 54 kept their ionisation energies and adiabatic affinity within 0.05 eV (about 0.5% of an ionisation energy), and in none a value changed by over 0.2 eV or only one search found the ion.", "check_in_a_second_code": "Psi4 1.11 repeated ωB97M-V's single points for 56 small molecules drawn at random, from its own first guess and with no search for the electronic state. Of 99 adiabatic ionisation energies and affinities, 88 agree within 0.02 eV (about 0.2% of an ionisation energy, or 1% of an affinity), and 9 differ by over 0.1 eV. In 8 of those Psi4's total energies are the higher, as they would be if it stopped in a higher state. The median difference is 0.3 meV. ", "doubts": ["Some of these results are doubtful; see the notes after them."], "ionisation": {"vertical_ionisation_energy": {"eV": {"ωB97M-V": 10.95, "PBE0-D3(BJ)": 10.68, "r²SCAN-D4": 10.3, "B2GP-PLYP-D3(BJ)": 10.95, "CCSD(T)": 10.8}, "agreement": "They agree on its sign, and span 0.65 eV (6% of ωB97M-V's).", "of_which_eV": {"spin–orbit": -0.32}}, "adiabatic_ionisation_energy": {"eV": {"ωB97M-V": 10.03, "PBE0-D3(BJ)": 9.96, "r²SCAN-D4": 9.9, "B2GP-PLYP-D3(BJ)": 9.79, "CCSD(T)": 9.99}, "agreement": "They agree on its sign, and span 0.24 eV (2% of ωB97M-V's).", "of_which_eV": {"zero-point": 0.0, "spin–orbit": -0.17}}, "the_ion's_relaxation_from_the_neutral's_structure_in_ωB97M-V_eV": -1.07, "the_orbital_that_is_emptied_in_ωB97M-V": {"percent_on": {"Cl 3p": 72, "Ir 5d": 28}, "rms_radius_Å": 1.8, "without_that_electron_it_is_a": "triplet"}}, "attachment": {"vertical_electron_affinity": {"eV": {"ωB97M-V": 4.49, "PBE0-D3(BJ)": 4.16, "r²SCAN-D4": 3.87, "B2GP-PLYP-D3(BJ)": 4.22, "CCSD(T)": 4.35}, "agreement": "They agree on its sign, and span 0.62 eV (14% of ωB97M-V's).", "of_which_eV": {"spin–orbit": 0.2}}, "adiabatic_electron_affinity": {"eV": {"ωB97M-V": 4.7, "PBE0-D3(BJ)": 4.3, "r²SCAN-D4": 4.02, "B2GP-PLYP-D3(BJ)": 4.39, "CCSD(T)": 4.54}, "agreement": "They agree on its sign, and span 0.68 eV (14% of ωB97M-V's).", "of_which_eV": {"zero-point": 0.01, "spin–orbit": 0.23}}, "anion's_vertical_detachment_energy": {"eV": {"ωB97M-V": 4.86, "PBE0-D3(BJ)": 4.47, "r²SCAN-D4": 4.14, "B2GP-PLYP-D3(BJ)": 4.55, "CCSD(T)": 4.67}, "agreement": "They agree on its sign, and span 0.72 eV (15% of ωB97M-V's).", "of_which_eV": {"spin–orbit": 0.21}}, "the_ion's_relaxation_from_the_neutral's_structure_in_ωB97M-V_eV": -0.17, "the_extra_electron's_orbital_in_the_relaxed_anion_in_ωB97M-V": {"percent_on": {"Ir 5d": 65, "Cl 3p": 28, "F 2p": 6}, "rms_radius_Å": 1.7, "without_that_electron_it_is_a": "quartet"}}, "breaking": {"a_threshold_is": "The least energy that an electron has to bring, for two parts at rest in their lowest forms. An ion can appear later than that, since no barrier or rate of breaking is calculated, and attachment happens only at the molecule's resonances, which aren't calculated either. A negative threshold means that the step gives out energy. To break a bond into neutrals or an ion pair, an electron usually has to excite the molecule first, which can take several eV more than the energy given. Only the breaks that are listed were calculated, and another, such as one within a ligand or the loss of H2 or HX, may need less.", "breaks": [{"parts": [{"species": "IrCl3", "name": "iridium trichloride", "spins": {"IrCl3": "triplet", "IrCl3⁺": "doublet", "IrCl3⁻": "doublet"}, "in_ωB97M-V_eV": {"adiabatic ionisation energy": 9.59, "adiabatic electron affinity": 3.55}}, {"species": "F", "name": "fluorine atom", "spins": {"F": "doublet", "F⁺": "triplet", "F⁻": "singlet"}, "in_ωB97M-V_eV": {"adiabatic ionisation energy": 17.43, "adiabatic electron affinity": 3.34}}], "thresholds": [{"bond dissociation energy at 0 K": "IrFCl3 → IrCl3 + F", "eV": {"ωB97M-V": 3.05, "PBE0-D3(BJ)": 3.16, "r²SCAN-D4": 3.58, "B2GP-PLYP-D3(BJ)": 3.12, "CCSD(T)": 3.1}, "agreement": "They agree on its sign, and span 0.53 eV (17% of ωB97M-V's).", "of_which_eV": {"zero-point": -0.07, "spin–orbit": -0.17}}, {"dissociative ionisation": "e⁻ + IrFCl3 → IrCl3⁺ + F + 2 e⁻", "eV": {"ωB97M-V": 12.63, "PBE0-D3(BJ)": 12.55, "r²SCAN-D4": 12.77, "B2GP-PLYP-D3(BJ)": 12.38, "CCSD(T)": 12.53}, "agreement": "They agree on its sign, and span 0.39 eV (3% of ωB97M-V's).", "of_which_eV": {"zero-point": -0.06, "spin–orbit": -0.2}, "dissociation_energy_of_IrFCl3⁺_into_these_in_ωB97M-V_eV": 2.61}, {"dissociative ionisation": "e⁻ + IrFCl3 → IrCl3 + F⁺ + 2 e⁻", "eV": {"ωB97M-V": 20.48, "PBE0-D3(BJ)": 20.59, "r²SCAN-D4": 21.1, "B2GP-PLYP-D3(BJ)": 20.49, "CCSD(T)": 20.42}, "agreement": "They agree on its sign, and span 0.68 eV (3% of ωB97M-V's).", "of_which_eV": {"zero-point": -0.07, "spin–orbit": -0.17}, "dissociation_energy_of_IrFCl3⁺_into_these_in_ωB97M-V_eV": 10.45}, {"dissociative attachment": "e⁻ + IrFCl3 → IrCl3⁻ + F", "eV": {"ωB97M-V": -0.51, "PBE0-D3(BJ)": -0.11, "r²SCAN-D4": 0.48, "B2GP-PLYP-D3(BJ)": -0.25, "CCSD(T)": -0.36}, "agreement": "They disagree on its sign, and span 0.99 eV (194% of ωB97M-V's).", "of_which_eV": {"zero-point": -0.08, "spin–orbit": -0.21}, "dissociation_energy_of_IrFCl3⁻_into_these_in_ωB97M-V_eV": 4.19}, {"dissociative attachment": "e⁻ + IrFCl3 → IrCl3 + F⁻", "eV": {"ωB97M-V": -0.29, "PBE0-D3(BJ)": -0.06, "r²SCAN-D4": 0.29, "B2GP-PLYP-D3(BJ)": -0.24, "CCSD(T)": -0.25}, "agreement": "They disagree on its sign, and span 0.58 eV (200% of ωB97M-V's).", "of_which_eV": {"zero-point": -0.07, "spin–orbit": -0.17}, "dissociation_energy_of_IrFCl3⁻_into_these_in_ωB97M-V_eV": 4.41}, {"ion pair": "e⁻ + IrFCl3 → IrCl3⁺ + F⁻ + e⁻", "eV": {"ωB97M-V": 9.3, "PBE0-D3(BJ)": 9.33, "r²SCAN-D4": 9.48, "B2GP-PLYP-D3(BJ)": 9.02, "CCSD(T)": 9.18}, "agreement": "They agree on its sign, and span 0.46 eV (5% of ωB97M-V's).", "of_which_eV": {"zero-point": -0.06, "spin–orbit": -0.2}}]}, {"parts": [{"species": "IrFCl2", "name": "dichlorofluoroiridium", "spins": {"IrFCl2": "triplet", "IrFCl2⁺": "doublet", "IrFCl2⁻": "doublet"}, "in_ωB97M-V_eV": {"adiabatic ionisation energy": 9.94, "adiabatic electron affinity": 3.4}}, {"species": "Cl", "name": "chlorine atom", "spins": {"Cl": "doublet", "Cl⁺": "triplet", "Cl⁻": "singlet"}, "in_ωB97M-V_eV": {"adiabatic ionisation energy": 12.99, "adiabatic electron affinity": 3.59}}], "thresholds": [{"bond dissociation energy at 0 K": "IrFCl3 → IrFCl2 + Cl", "eV": {"ωB97M-V": 2.26, "PBE0-D3(BJ)": 2.52, "r²SCAN-D4": 2.85, "B2GP-PLYP-D3(BJ)": 2.43, "CCSD(T)": 2.34}, "agreement": "They agree on its sign, and span 0.59 eV (26% of ωB97M-V's).", "of_which_eV": {"zero-point": -0.04, "spin–orbit": -0.18}}, {"dissociative ionisation": "e⁻ + IrFCl3 → IrFCl2⁺ + Cl + 2 e⁻", "eV": {"ωB97M-V": 12.2, "PBE0-D3(BJ)": 12.28, "r²SCAN-D4": 12.4, "B2GP-PLYP-D3(BJ)": 12.09, "CCSD(T)": 12.15}, "agreement": "They agree on its sign, and span 0.31 eV (3% of ωB97M-V's).", "of_which_eV": {"zero-point": -0.03, "spin–orbit": -0.26}, "dissociation_energy_of_IrFCl3⁺_into_these_in_ωB97M-V_eV": 2.17}, {"dissociative ionisation": "e⁻ + IrFCl3 → IrFCl2 + Cl⁺ + 2 e⁻", "eV": {"ωB97M-V": 15.25, "PBE0-D3(BJ)": 15.5, "r²SCAN-D4": 15.87, "B2GP-PLYP-D3(BJ)": 15.31, "CCSD(T)": 15.24}, "agreement": "They agree on its sign, and span 0.63 eV (4% of ωB97M-V's).", "of_which_eV": {"zero-point": -0.04, "spin–orbit": -0.16}, "dissociation_energy_of_IrFCl3⁺_into_these_in_ωB97M-V_eV": 5.22}, {"dissociative attachment": "e⁻ + IrFCl3 → IrFCl2⁻ + Cl", "eV": {"ωB97M-V": -1.14, "PBE0-D3(BJ)": -0.63, "r²SCAN-D4": -0.15, "B2GP-PLYP-D3(BJ)": -0.84, "CCSD(T)": -1.0}, "agreement": "They agree on its sign, and span 0.99 eV (87% of ωB97M-V's).", "of_which_eV": {"zero-point": -0.06, "spin–orbit": -0.26}, "dissociation_energy_of_IrFCl3⁻_into_these_in_ωB97M-V_eV": 3.55}, {"dissociative attachment": "e⁻ + IrFCl3 → IrFCl2 + Cl⁻", "eV": {"ωB97M-V": -1.32, "PBE0-D3(BJ)": -1.0, "r²SCAN-D4": -0.72, "B2GP-PLYP-D3(BJ)": -1.08, "CCSD(T)": -1.19}, "agreement": "They agree on its sign, and span 0.60 eV (45% of ωB97M-V's).", "of_which_eV": {"zero-point": -0.04, "spin–orbit": -0.14}, "dissociation_energy_of_IrFCl3⁻_into_these_in_ωB97M-V_eV": 3.37}, {"ion pair": "e⁻ + IrFCl3 → IrFCl2⁺ + Cl⁻ + e⁻", "eV": {"ωB97M-V": 8.61, "PBE0-D3(BJ)": 8.76, "r²SCAN-D4": 8.83, "B2GP-PLYP-D3(BJ)": 8.58, "CCSD(T)": 8.63}, "agreement": "They agree on its sign, and span 0.25 eV (3% of ωB97M-V's).", "of_which_eV": {"zero-point": -0.03, "spin–orbit": -0.22}}]}], "notes": ["In ωB97M-V the lowest dissociative ionisation here is e⁻ + IrFCl3 → IrFCl2⁺ + Cl + 2 e⁻, at 12.20 eV. It's the lowest in the other methods too.", "In ωB97M-V the lowest dissociative attachment here is e⁻ + IrFCl3 → IrFCl2 + Cl⁻, at -1.32 eV. It's the lowest in the other methods too."]}, "structures": [{"species": "IrFCl3", "spin": "quartet", "⟨S²⟩_in_ωB97M-V": 3.76, "spins_relaxed": ["doublet", "quartet", "sextet"], "electronic_energies_of_other_low_spins_over_this_one_eV": {"doublet": {"ωB97M-V": 0.44, "PBE0-D3(BJ)": 0.58, "r²SCAN-D4": 0.74, "B2GP-PLYP-D3(BJ)": 0.49}}, "starts_relaxed": {"by the learned potential": 42, "by DFT": 16}, "in_ωB97X-D3(BJ)": {"parts": [{"part": "Ir", "count": 1, "Hirshfeld_charge_e": 0.43, "Hirshfeld_spin": 1.94}, {"part": "F", "count": 1, "distances_Å": {"Ir–F": 1.867}, "Hirshfeld_charge_e": -0.2, "Hirshfeld_spin": 0.19}, {"part": "Cl", "count": 2, "distances_Å": {"Ir–Cl": 2.208}, "Hirshfeld_charge_e": -0.08, "Hirshfeld_spin": 0.28}, {"part": "Cl", "count": 1, "distances_Å": {"Ir–Cl": 2.188}, "Hirshfeld_charge_e": -0.07, "Hirshfeld_spin": 0.3}], "angles_degrees": {"Cl–Ir–Cl": [92, 176], "Cl–Ir–F": [88, 179]}, "zero_point_energy_eV": 0.164, "harmonic_wavenumbers_cm⁻¹": "24 140 154 179 255 382 419 435 658", "atoms_Å": "Ir 0.000 0.000 0.000; F -1.751 0.412 -0.500; Cl -0.219 1.430 1.668; Cl 2.067 -0.449 0.558; Cl 0.057 -1.446 -1.668"}}, {"species": "IrFCl3⁺", "spin": "singlet", "spins_relaxed": ["singlet", "triplet", "quintet"], "electronic_energies_of_other_low_spins_over_this_one_eV": {"triplet": {"ωB97M-V": 0.31, "PBE0-D3(BJ)": 0.23, "r²SCAN-D4": 0.21, "B2GP-PLYP-D3(BJ)": 0.29}}, "starts_relaxed": {"by the learned potential": 60, "by DFT": 23}, "in_ωB97X-D3(BJ)": {"parts": [{"part": "Ir", "count": 1, "Hirshfeld_charge_e": 0.66}, {"part": "F", "count": 1, "distances_Å": {"Ir–F": 1.804}, "Hirshfeld_charge_e": -0.07}, {"part": "Cl", "count": 3, "distances_Å": {"Ir–Cl": 2.144}, "Hirshfeld_charge_e": 0.14}], "angles_degrees": {"Cl–Ir–Cl": [102], "Cl–Ir–F": [116]}, "zero_point_energy_eV": 0.165, "harmonic_wavenumbers_cm⁻¹": "81 82 107 128 130 456 456 474 746", "atoms_Å": "Ir 0.000 0.000 0.000; F -0.340 -1.462 1.001; Cl -0.794 1.853 0.730; Cl 2.068 0.488 -0.289; Cl -0.733 -0.037 -2.015"}}, {"species": "IrFCl3⁻", "spin": "triplet", "⟨S²⟩_in_ωB97M-V": 2.01, "spins_relaxed": ["singlet", "triplet", "quintet"], "electronic_energies_of_other_low_spins_over_this_one_eV": {"singlet": {"ωB97M-V": 0.31, "PBE0-D3(BJ)": 0.29, "r²SCAN-D4": 0.24, "B2GP-PLYP-D3(BJ)": 0.32, "note": "This is a mixture of spins (⟨S²⟩ is 1.01 in ωB97M-V), so the pure singlet's gap may differ much. It's probably about twice as large."}}, "starts_relaxed": {"by the learned potential": 44, "by DFT": 18}, "in_ωB97X-D3(BJ)": {"parts": [{"part": "Ir", "count": 1, "Hirshfeld_charge_e": 0.22, "Hirshfeld_spin": 1.55}, {"part": "F", "count": 1, "distances_Å": {"Ir–F": 1.926}, "Hirshfeld_charge_e": -0.32, "Hirshfeld_spin": 0.1}, {"part": "Cl", "count": 3, "distances_Å": {"Ir–Cl": 2.27}, "Hirshfeld_charge_e": -0.3, "Hirshfeld_spin": 0.12}], "angles_degrees": {"Cl–Ir–Cl": [91, 177], "Cl–Ir–F": [89, 180]}, "zero_point_energy_eV": 0.15, "harmonic_wavenumbers_cm⁻¹": "35 114 165 167 243 358 367 375 591", "atoms_Å": "Ir 0.000 0.000 0.000; F -1.808 0.460 -0.478; Cl -0.076 1.588 1.621; Cl 2.124 -0.543 0.554; Cl -0.020 -1.566 -1.643"}}], "notes_on_the_results": {"doubts": ["The spin–orbit shift, which is only rough for a transition metal's ions, is 0.32 eV for the vertical ionisation energy.", "The quartet of IrCl3⁺ lies too close to its doublet to be sure of its spin.", "The quartet of IrCl3⁻ lies too close to its doublet to be sure of its spin.", "The methods disagree on the spin of IrFCl2⁺: the quartet is lower in r²SCAN-D4, by up to 0.03 eV. The relaxed IrFCl2⁺ is taken as the doublet in every method.", "In ωB97M-V, IrFCl3⁺ at the neutral's structure is a mixture of spins (⟨S²⟩ is 2.50, against 2.00 for a pure triplet), and no energy is corrected for that.", "In r²SCAN-D4, IrFCl3⁺ at the neutral's structure slid away from the electronic state that it started in."]}, "run_times": ["search over shapes, conformers and spins, with the learned potential OrbMol-v2, 2 runs (4 to 5 atoms): 21 to 28 s each on 4 vCPUs (AMD EPYC).", "ωB97X-D3(BJ) relaxations of a neutral species, with its vibrations, and its single points in four functionals and with spin–orbit coupling, and its ions at that structure, its Hartree–Fock orbitals and its dipole in small fields, in PySCF (5 atoms): 2,169 s on 8 vCPUs (AMD EPYC).", "CCSD(T) in a quadruple-zeta basis, in PySCF, 18 runs (4 to 5 atoms): 380 to 4,726 s each on 16 vCPUs (AMD EPYC, Intel Xeon).", "search over the ions' shapes, conformers and spins, with the learned potential OrbMol-v2, 3 runs (4 to 5 atoms): 23 to 47 s each on 4 vCPUs (AMD EPYC).", "ωB97X-D3(BJ) relaxations of a cation, with its vibrations, and its single points in four functionals and with spin–orbit coupling, in PySCF (5 atoms): 1,538 s on 8 vCPUs (Intel Xeon).", "ωB97X-D3(BJ) relaxations of an anion, with its vibrations, and its single points in four functionals and with spin–orbit coupling, in PySCF (5 atoms): 1,237 s on 8 vCPUs (AMD EPYC).", "ωB97X-D3(BJ) relaxations of a neutral species, with its vibrations, and its single points in four functionals and with spin–orbit coupling, and its ions at that structure, its Hartree–Fock orbitals and its dipole in small fields, in PySCF, 4 runs (1 to 4 atoms): 14 to 1,975 s each on 4 vCPUs (AMD EPYC).", "ωB97X-D3(BJ) relaxations of a cation, with its vibrations, and its single points in four functionals and with spin–orbit coupling, in PySCF, 4 runs (1 to 4 atoms): 10 to 1,281 s each on 4 vCPUs (AMD EPYC).", "ωB97X-D3(BJ) relaxations of an anion, with its vibrations, and its single points in four functionals and with spin–orbit coupling, in PySCF, 4 runs (1 to 4 atoms): 13 to 1,540 s each on 4 vCPUs (AMD EPYC).", "CCSD(T) in a quadruple-zeta basis, in PySCF, 6 runs (1 atoms): 6 to 10 s each on 4 vCPUs (AMD EPYC)."]}